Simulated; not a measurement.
{"formula": "LaTaO4", "space_group": "P2_1/c", "property": "spin–orbit splittings at the band edges", "method": {"name": "r²SCAN with spin–orbit coupling", "program": "dft", "known_error": "In our tests on 11 semiconductors with no atom heavier than tellurium, r²SCAN's split-off energies were typically 5% under the measured ones (in Carrier and Wei, arXiv:cond-mat/0403409), while its gaps are usually too narrow, and its spin splittings have had only one test against measurement (Sakano et al., arXiv:1205.3005)."}, "notes": ["The bands, and so the gap, were made self-consistent with spin–orbit coupling, with no atom moved.", "The crystal has an inversion, which with time reversal keeps every level twofold, so no band's spins are split.", "Coordinates of k are in the reciprocal axes of the conventional cell.", "The remaining notes are on the crystal's structure and ground state.", "In a wide-gap oxide of Ti, V, Nb, Ta, Mo or W, the gap in r²SCAN is typically 0 to 15% below the measured edge of absorption, by our tests."], "values": {"r²SCAN_gap_without_the_coupling_eV": 3.97, "r²SCAN_gap_with_the_coupling_eV": 3.92, "valence_top_at": "near k = (0.33, 0, −0.4)", "conduction_bottom_at": "Γ", "valence_spin_splitting_meV": 0, "valence_spin_splitting_coefficient_α_eV_Å": 0, "conduction_spin_splitting_meV": 0, "conduction_spin_splitting_coefficient_α_eV_Å": 0}, "structure": {"cell": {"a": 7.67, "b": 5.576, "c": 7.82, "beta": 101.42}, "sites": [["La", "4e", 0.1553, 0.2274, 0.4028], ["Ta", "4e", 0.3329, 0.7346, 0.1978], ["O", "4e", 0.1183, 0.5172, 0.1687], ["O", "4e", 0.165, -0.0099, 0.1368], ["O", "4e", 0.332, 0.6663, 0.948], ["O", "4e", 0.4473, 0.0833, 0.7894]], "relaxed_in": "r²SCAN", "starting_structure": "a measured one from the Crystallography Open Database"}, "ground_state": {"method": "r²SCAN", "program": "dft", "energy_above_hull_meV_per_atom": 0, "magnetic_order": "none"}, "notes_on_the_results": {"notes": ["Without the coupling, neither edge is a threefold level that lies clear of the other bands, so no split-off energy is given."]}, "run_times": {"this_property": ["r²SCAN+SOC single point with band energies (24 atoms, 32 k-points, with a search for the band edges): 10 min on 16 vCPUs (AMD EPYC)."]}}